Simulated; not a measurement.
{"formula": "FeMo2S4", "space_group": "C2/c", "property": "altermagnetism and spin splitting", "method": {"name": "r²SCAN", "program": "dft", "known_error": "Its classing of a given order agreed with a second analysis for all 137 antiferromagnets in our tests, so it is as sure as the calculated order and structure."}, "notes": ["The remaining notes are on the crystal's structure and ground state.", "r²SCAN's large moments can open a gap in a chalcogenide or pnictide of Fe, Co or Ni that is really a metal, as FeSe is, though a real gap may also be over twice as wide.", "r²SCAN can choose the wrong magnetic order, or give one to a crystal that really has none.", "r²SCAN puts the magnetic metals Cr, Fe and Co too low in energy beside many of their compounds, so this crystal's energy above the hull may be too high."], "structure": {"cell": {"a": 11.9, "b": 6.557, "c": 13.024, "beta": 114.92}, "sites": [["Fe", "8f", 0.241, 0.1232, 0.2496], ["Mo", "8f", 0.0897, 0.1512, 0.9923], ["Mo", "8f", 0.0985, 0.4009, 0.4939], ["S", "8f", 0.0177, 0.1283, 0.1344], ["S", "8f", 0.0387, 0.3807, 0.6466], ["S", "8f", 0.2348, 0.133, 0.8872], ["S", "8f", 0.2471, 0.3797, 0.3948]], "relaxed_in": "r²SCAN", "starting_structure": "a measured one from the Crystallography Open Database"}, "values": {"is_altermagnet": false, "largest_spin_moment_within_a_sphere_μB": 3.18, "best_other_order_less_best_altermagnet_meV_per_magnetic_atom": -2.2}, "measured": ["Measured on FeMo2S4 (Cc): ordered moment 3.16 μB (for Fe, at a low temperature, by neutron diffraction, on a powder)."], "ground_state": {"method": "r²SCAN", "program": "dft", "energy_above_hull_meV_per_atom": 69, "magnetic_order": "antiferromagnetic"}, "notes_on_the_results": {"notes": ["In the calculated order, spins are opposed in all of the Fe–Fe pairs at 3.29 Å. The real crystal's pattern can be another.", "It isn't an altermagnet, since an inversion takes one spin's atoms to the other's, which makes the two spins' bands the same at every k-point. Of the orders that were searched, the best altermagnet lies 2.2 meV per Fe higher. That compares the best order of each sort on the structure and k-points of the search's rougher runs, and so leaves out what each gains by relaxing.", "The remaining notes are on the crystal's structure and ground state.", "The crystal's relaxation began in space group Cc with 28 atoms in the primitive cell, and ended within 0.03 Å of the higher symmetry of space group C2/c."]}}